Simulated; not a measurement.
{"formula": "TiP4", "space_group": "C2/c", "property": "Bader charges", "method": {"name": "r²SCAN, with Bader's analysis of the density", "program": "our DFT code", "known_error": "In our tests on over 100 crystals, our DFT code's and VASP's mean charges of an element differed by 0.01 e in the median, and by about 0.3 e at most, in perchlorates, where our DFT code's match a calculation with all the electrons."}, "notes": ["Sites are numbered by element in the order of the structure's list, and are given only where an element's atoms differ by 0.05 e or more.", "A Bader charge is not an oxidation state: in a salt it's usually smaller, and in an alloy it also counts how the atoms share the space.", "Our own script averages the atoms' charges, and gives any maximum of the density on a bond between two like atoms of a non-metal or metalloid to those atoms.", "Electrons between the atoms, as in an electride, count as an atom's unless the density has a maximum there.", "The remaining notes are on the crystal's structure and ground state.", "r²SCAN can give a metal moments that are too large, or that the real one lacks, and can choose the wrong order."], "caution": "The crystal's structure or ground state is in some doubt; see the notes after the results.", "values": {"mean_charges_e": {"Ti": 1.46, "P": -0.36}, "charges_of_unlike_sites_e": {"P1": -0.19, "P2": -0.54}, "mean_basin_volumes_Å3": {"Ti": 10.3, "P": 19.1}}, "structure": {"cell": {"a": 5.361, "b": 11.403, "c": 6.118, "beta": 112}, "sites": [["Ti", "4e", 0, 0.0641, 0.25], ["P", "8f", 0.2211, 0.2715, 0.8135], ["P", "8f", 0.2205, 0.4068, 0.3182]], "relaxed_in": "r²SCAN", "starting_structure": "a calculated one from the Alexandria database"}, "ground_state": {"method": "r²SCAN", "program": "our DFT code", "energy_above_hull_meV_per_atom": 55, "magnetic_order": "antiferromagnetic"}, "notes_on_the_results": {"notes": ["The remaining notes are on the crystal's structure and ground state.", "In its magnetic order, a distortion strains the crystal by up to 0.4% and shifts atoms by up to 0.01 Å, which is averaged out in the structure that is given."]}, "run_times": {"this_property": ["Our DFT code, r²SCAN single point with Bader charges (20 atoms, 320 k-points, spin-polarised): 74 s on 16 vCPUs (AMD EPYC)."]}}